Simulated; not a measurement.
{"layers_of": "CH3", "formula": "CH3", "series": "Only the coverage changes.", "face": "Rh(111)", "about": "Part of a network of reactions for the thermal atomic layer deposition of Rh on itself. The slab was cut from the crystal at rev-vdW-DF2's lattice (a = 3.811 Å), and is 6.6 Å thick, with its lowest 50% of atoms held. In rev-vdW-DF2's tests of this slab with Cl, CO and an adatom, a finer k-mesh than the energies' moved an energy of adsorption by up to 0.01 eV (0.6%), a wider cell (where the site was the same) by 0.04 eV (2.1%), and more held layers by 0.06 eV (3.0%), where the percentages are of those energies' mean size. The clean slab has no moment in rev-vdW-DF2, but r²SCAN+rVV10 has a magnetic state that is 3 meV an atom lower, which isn't used.", "method": "Plane-wave PAW DFT in our DFT code. rev-vdW-DF2 made the structures and vibrations, from starts that learned potentials proposed, and r²SCAN+rVV10, optB88-vdW and RPBE are single points on those structures. optB88-vdW is close kin to rev-vdW-DF2, so their agreement shows little. RPBE has no dispersion, so it binds large fragments too weakly, to the slab and to each other. A star marks what is adsorbed. Energies are electronic, with no zero-point energy unless they say so. PET-MAD ran with D3 dispersion. The slab is Rh64, with its lowest 32 atoms held, in a cell of 1.01 nm² by 22.5 Å, with a dipole correction. Its k-mesh is 2×2 shifted for structures and 3×3 shifted for energies, which are extrapolated from a Gaussian smearing of 0.2 eV. Each energy had a search for lower electronic states. rev-vdW-DF2's also tested for a magnet, and the other methods have spin only where it found one. Each layer is the lowest that was found with every copy whole and touching the slab, and with no atom of the slab over about 1.8 Å from its site. It has to repeat with the cell, so an order that doesn't fit is missed. Copies may not come within bonding distance, of about 1.25 single bonds, except by metal, Si or B atoms, or as bare P. Nothing here tests a layer against breaking up, or against a compound of the film.", "known_errors": ["Against 9 binding energies of H, O and small molecules on Ru, Rh and Ir, derived from measurements, the mean absolute error was 0.33 eV (29% of the mean size) in rev-vdW-DF2, 0.49 (43%) in r²SCAN+rVV10, 0.33 (29%) in optB88-vdW and 0.29 (25%) in RPBE. In rev-vdW-DF2, all of them were too strong. RPBE's error is mostly that of NH₃ and two alkanes, which it binds too weakly or not at all. In rev-vdW-DF2, 7 differences between them of over 0.2 eV (0.61 on average) were 25% off, and 100% had the right sign. So rev-vdW-DF2 missed our pass mark (0.2 eV and 25%, with differences under 50% off and 85% right in sign). Trends between faces are barely tested. No measured case had a halogen, a precursor or a large ligand, or was on Mo or a compound.", "Against the 7 densest layers seen in vacuum on Ru and Rh, the mean absolute error was 0.10 of a layer (17% of the mean size) in rev-vdW-DF2, 0.14 (23%) in r²SCAN+rVV10, 0.10 (17%) in optB88-vdW and 0.08 (14%) in RPBE. Ours end where one more molecule binds by under 30 kT, partly at assumed temperatures, and Cl's and Br's were 56% and 31% too dense in rev-vdW-DF2, though slow sticking may limit the measured ones. Against 2 measured falls of binding with coverage on Ru, the mean absolute error was 0.18 eV (41% of the mean size) in rev-vdW-DF2, 0.15 (34%) in r²SCAN+rVV10, 0.18 (40%) in optB88-vdW and 0.07 (16%) in RPBE. So rev-vdW-DF2 met our pass mark (20% in the layers, and 0.2 eV and 50% in the falls). No measured case was of a large ligand, or on Mo or a compound.", "For 42 random fragments and faces, a search twice as long from another seed differed by 0.010 eV a copy on average over 216 counts (4% of their mean change with coverage), and 0.24 at worst, where no atom of the slab had moved by over 0.8 Å. Where one had, it was 0.037 eV a copy on average over 69 counts (11% of their mean change with coverage), and 0.23 at worst.", "In 54 random cases with no spin in the narrower cells, VASP's r²SCAN+rVV10 gave the changes in a copy's mean energy with coverage within 0.011 eV of this program's on average (2.4% of their mean size), and 0.05 eV at worst."], "search": "At each count the learned potential PET-MAD began 64 to 96 relaxations, of ordered and random arrangements and of changes to the lowest. Another learned potential also ranked the lowest, with short anneals. DFT relaxed up to 4 of each count, and a lower one may exist.", "reaction": "CH3(g) → CH3*", "how_to_read": "A further copy's energy is the mean for those added since the row before. Structures have z from the clean slab's highest atom, and leave out H. Distances between copies leave out H. Only the last listed copy vibrates, with everything else still, and it needn't be a typical one.", "clean_face_in_rev-vdW-DF2": {"sides_Å": [[10.78, 0.0], [-5.39, 9.34]], "repeats_of_its_smallest_cell": 16, "work_function_eV": 5.43, "highest_atoms_Å": "Rh -0.01 0.00 -2.17; Rh -1.35 2.34 -2.17; Rh -2.70 4.67 -2.17; Rh -4.05 7.00 -2.17; Rh 2.69 0.00 -2.17; Rh 1.34 2.34 -2.17; Rh -0.01 4.67 -2.17; Rh -1.35 7.01 -2.17; Rh 5.38 0.00 -2.17; Rh 4.04 2.34 -2.17; Rh 2.69 4.67 -2.17; Rh 1.34 7.01 -2.17; Rh 8.08 0.00 -2.17; Rh 6.73 2.34 -2.17; Rh 5.38 4.67 -2.17; Rh 4.04 7.01 -2.17; Rh -0.01 1.56 0.00; Rh -1.35 3.89 0.00; Rh -2.70 6.23 0.00; Rh -4.05 8.56 0.00; Rh 2.69 1.56 0.00; Rh 1.34 3.89 0.00; Rh -0.01 6.23 0.00; Rh -1.36 8.56 0.00; Rh 5.38 1.56 0.00; Rh 4.04 3.89 0.00; Rh 2.69 6.23 0.00; Rh 1.34 8.56 0.00; Rh 8.08 1.56 0.00; Rh 6.73 3.89 0.00; Rh 5.38 6.23 0.00; Rh 4.03 8.56 0.00"}, "layers": [{"copies": 1, "per_nm²": 1.0, "each_further_copy_eV": {"rev-vdW-DF2": -2.13, "r²SCAN+rVV10": -2.13, "optB88-vdW": -1.99, "RPBE": -1.41, "range": "0.72 eV, 38% of their mean size (0.14 eV without RPBE)", "signs": "agree"}, "in_rev-vdW-DF2": {"copies_by_their_bonds": {"C to 3 Rh": 1}, "bonds_to_the_slab_Å": {"C–Rh": "2.24 to 2.27"}, "mean_bader_charge_e": -0.19, "work_function_eV": 5.04, "largest_move_of_a_slab_atom_Å": 0.05, "the_last_copy's_wavenumbers_cm-1": "201 207 336 416 439 463 1169 1266 1271 2686 2739 2746", "structure_Å": "C 6.72 0.79 1.66"}}, {"copies": 3, "per_nm²": 3.0, "each_further_copy_eV": {"rev-vdW-DF2": -2.07, "r²SCAN+rVV10": -2.08, "optB88-vdW": -1.94, "RPBE": -1.35, "range": "0.73 eV, 39% of their mean size (0.14 eV without RPBE)", "signs": "agree"}, "mean_of_all_copies_eV": {"rev-vdW-DF2": -2.09, "r²SCAN+rVV10": -2.09, "optB88-vdW": -1.95, "RPBE": -1.37}, "in_rev-vdW-DF2": {"copies_by_their_bonds": {"C to 3 Rh": 3}, "bonds_to_the_slab_Å": {"C–Rh": "2.25 to 2.28"}, "to_the_nearest_other_copy_Å": "4.68 to 4.69", "mean_bader_charge_e": -0.22, "work_function_eV": 4.38, "largest_move_of_a_slab_atom_Å": 0.04, "the_last_copy's_wavenumbers_cm-1": "198 204 332 410 443 456 1157 1270 1275 2698 2746 2763", "structure_Å": "C -1.37 5.44 1.67; C -1.36 10.12 1.66; C 4.03 5.47 1.67"}}, {"copies": 6, "per_nm²": 6.0, "each_further_copy_eV": {"rev-vdW-DF2": -2.01, "r²SCAN+rVV10": -1.94, "optB88-vdW": -2.0, "RPBE": -1.39, "range": "0.62 eV, 34% of their mean size (0.07 eV without RPBE)", "signs": "agree"}, "mean_of_all_copies_eV": {"rev-vdW-DF2": -2.05, "r²SCAN+rVV10": -2.02, "optB88-vdW": -1.98, "RPBE": -1.38}, "in_rev-vdW-DF2": {"copies_by_their_bonds": {"C to 1 Rh": 3, "C to 3 Rh": 3}, "bonds_to_the_slab_Å": {"C–Rh": "2.09 to 2.31"}, "to_the_nearest_other_copy_Å": "3.40 to 3.92", "mean_bader_charge_e": -0.2, "work_function_eV": 4.39, "largest_move_of_a_slab_atom_Å": 0.14, "the_last_copy_is_bonded": "C to 3 Rh", "the_last_copy's_wavenumbers_cm-1": "199 228 330 447 466 472 1153 1285 1289 2725 2778 2795", "structure_Å": "C -2.78 6.50 2.19; C -2.74 3.10 1.67; C 4.12 8.81 2.21; C 1.11 3.76 2.20; C 4.03 0.78 1.67; C 4.04 5.45 1.67"}}, {"copies": 7, "per_nm²": 7.0, "each_further_copy_eV": {"rev-vdW-DF2": -1.96, "r²SCAN+rVV10": -1.94, "optB88-vdW": -1.85, "RPBE": -1.14, "range": "0.82 eV, 48% of their mean size (0.11 eV without RPBE)", "signs": "agree"}, "mean_of_all_copies_eV": {"rev-vdW-DF2": -2.04, "r²SCAN+rVV10": -2.01, "optB88-vdW": -1.96, "RPBE": -1.35}, "in_rev-vdW-DF2": {"copies_by_their_bonds": {"C to 3 Rh": 4, "C to 1 Rh": 3}, "bonds_to_the_slab_Å": {"C–Rh": "2.09 to 2.33"}, "to_the_nearest_other_copy_Å": "3.34 to 4.07", "mean_bader_charge_e": -0.21, "work_function_eV": 4.25, "largest_move_of_a_slab_atom_Å": 0.13, "the_last_copy_is_bonded": "C to 3 Rh", "the_last_copy's_wavenumbers_cm-1": "180 217 326 419 446 493 1145 1292 1298 2737 2786 2818", "structure_Å": "C -1.28 8.42 2.21; C 5.45 6.38 2.21; C 9.24 3.90 2.21; C 1.38 5.45 1.67; C 1.31 0.83 1.68; C 2.70 9.34 1.70; C 5.34 3.08 1.68"}}, {"copies": 8, "per_nm²": 7.9, "each_further_copy_eV": {"rev-vdW-DF2": -1.93, "r²SCAN+rVV10": -1.88, "optB88-vdW": -1.9, "RPBE": -1.08, "range": "0.85 eV, 50% of their mean size (0.05 eV without RPBE)", "signs": "agree"}, "mean_of_all_copies_eV": {"rev-vdW-DF2": -2.02, "r²SCAN+rVV10": -1.99, "optB88-vdW": -1.95, "RPBE": -1.31}, "in_rev-vdW-DF2": {"copies_by_their_bonds": {"C to 1 Rh": 4, "C to 3 Rh": 4}, "bonds_to_the_slab_Å": {"C–Rh": "2.09 to 2.28"}, "to_the_nearest_other_copy_Å": "3.26", "mean_bader_charge_e": -0.2, "work_function_eV": 4.34, "largest_move_of_a_slab_atom_Å": 0.14, "the_last_copy_is_bonded": "C to 3 Rh", "the_last_copy's_wavenumbers_cm-1": "218 244 332 453 462 479 1152 1291 1299 2761 2817 2826", "structure_Å": "C 3.88 3.98 2.21; C -0.16 6.32 2.21; C -4.20 8.65 2.21; C 7.92 1.65 2.21; C -4.04 5.44 1.66; C 4.05 0.78 1.66; C 2.70 7.78 1.66; C 0.00 3.11 1.66"}}, {"copies": 9, "per_nm²": 8.9, "each_further_copy_eV": {"rev-vdW-DF2": -1.18, "r²SCAN+rVV10": -1.06, "optB88-vdW": -1.31, "RPBE": -0.42, "range": "0.89 eV, 90% of their mean size (0.25 eV without RPBE)", "signs": "agree"}, "mean_of_all_copies_eV": {"rev-vdW-DF2": -1.93, "r²SCAN+rVV10": -1.89, "optB88-vdW": -1.88, "RPBE": -1.21}, "in_rev-vdW-DF2": {"copies_by_their_bonds": {"C to 1 Rh": 6, "C to 2 Rh": 2, "C to 3 Rh": 1}, "bonds_to_the_slab_Å": {"C–Rh": "2.09 to 2.48"}, "to_the_nearest_other_copy_Å": "3.14 to 3.42", "mean_bader_charge_e": -0.18, "work_function_eV": 4.54, "largest_move_of_a_slab_atom_Å": 0.14, "the_last_copy_is_bonded": "C to 1 Rh", "the_last_copy's_wavenumbers_cm-1": "241 252 347 444 670 676 1114 1398 1402 2972 3053 3088", "structure_Å": "C 2.27 9.89 1.89; C 2.69 3.10 1.66; C -1.16 3.46 2.19; C -3.16 6.54 2.16; C 4.30 -0.01 2.06; C 3.43 6.41 2.06; C 6.24 3.70 2.16; C 0.56 0.08 1.88; C 0.24 6.27 2.21"}}, {"copies": 10, "per_nm²": 9.9, "each_further_copy_eV": {"rev-vdW-DF2": -0.64, "r²SCAN+rVV10": -0.58, "optB88-vdW": -0.5, "RPBE": 0.4, "range": "1.04 eV, 196% of their mean size (0.14 eV without RPBE)", "signs": "differ, but only by RPBE's"}, "mean_of_all_copies_eV": {"rev-vdW-DF2": -1.8, "r²SCAN+rVV10": -1.76, "optB88-vdW": -1.74, "RPBE": -1.05}, "in_rev-vdW-DF2": {"copies_by_their_bonds": {"C to 1 Rh": 7, "C to 3 Rh": 3}, "bonds_to_the_slab_Å": {"C–Rh": "2.09 to 2.39"}, "to_the_nearest_other_copy_Å": "2.99 to 3.17", "mean_bader_charge_e": -0.18, "work_function_eV": 4.57, "largest_move_of_a_slab_atom_Å": 0.16, "the_last_copy_is_bonded": "C to 1 Rh", "the_last_copy's_wavenumbers_cm-1": "286 312 416 468 672 689 1136 1416 1440 2931 3039 3095", "structure_Å": "C 8.64 1.29 2.18; C -2.61 7.68 1.62; C 2.15 1.21 2.18; C 7.07 4.05 2.19; C 3.72 4.13 2.18; C 0.03 3.27 1.62; C 5.32 1.19 2.19; C -0.02 6.24 2.24; C 2.53 7.76 1.62; C 5.33 6.86 2.18"}}, {"copies": 11, "per_nm²": 10.9, "each_further_copy_eV": {"rev-vdW-DF2": 0.49, "r²SCAN+rVV10": 0.59, "optB88-vdW": 0.58, "RPBE": 1.49, "range": "1.00 eV, 127% of their mean size (0.10 eV without RPBE)", "signs": "agree"}, "mean_of_all_copies_eV": {"rev-vdW-DF2": -1.59, "r²SCAN+rVV10": -1.54, "optB88-vdW": -1.53, "RPBE": -0.82}, "in_rev-vdW-DF2": {"copies_by_their_bonds": {"C to 1 Rh": 7, "C to 2 Rh; H to 1 Rh": 1, "C to 2 Rh": 1, "C to 3 Rh; H to 1 Rh (×2)": 1, "C to 3 Rh": 1}, "bonds_to_the_slab_Å": {"C–Rh": "2.09 to 2.48", "H–Rh": "1.87 to 2.01"}, "to_the_nearest_other_copy_Å": "2.84 to 2.93", "mean_bader_charge_e": -0.17, "work_function_eV": 4.52, "largest_move_of_a_slab_atom_Å": 0.18, "the_last_copy_is_bonded": "C to 1 Rh", "the_last_copy's_wavenumbers_cm-1": "332 372 420 514 670 705 1140 1421 1454 3036 3121 3193", "structure_Å": "C 0.14 4.95 1.87; C 0.11 1.89 2.23; C 5.39 5.60 2.15; C 3.23 3.04 1.82; C -0.04 7.80 1.60; C -3.54 8.87 2.18; C 2.63 6.28 2.25; C 7.90 2.96 1.63; C 5.52 1.37 2.25; C 3.59 8.98 2.14; C -2.58 6.11 2.26"}}, {"copies": 12, "per_nm²": 11.9, "each_further_copy_eV": {"rev-vdW-DF2": 0.71, "r²SCAN+rVV10": 0.82, "optB88-vdW": 0.77, "RPBE": 1.53, "range": "0.82 eV, 86% of their mean size (0.11 eV without RPBE)", "signs": "agree"}, "mean_of_all_copies_eV": {"rev-vdW-DF2": -1.4, "r²SCAN+rVV10": -1.35, "optB88-vdW": -1.34, "RPBE": -0.63}, "in_rev-vdW-DF2": {"copies_by_their_bonds": {"C to 1 Rh": 8, "C to 2 Rh; H to 1 Rh": 4}, "bonds_to_the_slab_Å": {"C–Rh": "2.10 to 2.29", "H–Rh": "1.84 to 1.87"}, "to_the_nearest_other_copy_Å": "2.43 to 2.93", "mean_bader_charge_e": -0.16, "work_function_eV": 4.26, "largest_move_of_a_slab_atom_Å": 0.52, "the_last_copy_is_bonded": "C to 1 Rh", "the_last_copy's_wavenumbers_cm-1": "282 371 415 451 718 757 1183 1419 1432 3010 3091 3131", "structure_Å": "C 6.45 4.11 2.24; C -1.15 8.36 2.25; C 4.24 8.36 2.25; C -1.68 5.26 1.75; C 3.71 5.26 1.75; C 1.47 1.14 2.17; C -3.76 7.17 1.75; C 1.06 4.11 2.24; C 6.86 1.14 2.17; C 3.74 1.99 2.32; C 1.63 7.17 1.75; C 9.13 1.99 2.32"}}, {"copies": 13, "per_nm²": 12.9, "each_further_copy_eV": {"rev-vdW-DF2": 2.62, "r²SCAN+rVV10": 2.85, "optB88-vdW": 2.7, "RPBE": 3.45, "range": "0.83 eV, 29% of their mean size (0.23 eV without RPBE)", "signs": "agree"}, "mean_of_all_copies_eV": {"rev-vdW-DF2": -1.09, "r²SCAN+rVV10": -1.02, "optB88-vdW": -1.03, "RPBE": -0.31}, "in_rev-vdW-DF2": {"copies_by_their_bonds": {"C to 1 Rh": 9, "C to 2 Rh; H to 1 Rh": 2, "C to 3 Rh; H to 1 Rh (×2)": 2}, "bonds_to_the_slab_Å": {"C–Rh": "2.04 to 2.42", "H–Rh": "1.74 to 2.00"}, "to_the_nearest_other_copy_Å": "2.39 to 2.90", "mean_bader_charge_e": -0.15, "work_function_eV": 4.37, "largest_move_of_a_slab_atom_Å": 0.73, "the_last_copy_is_bonded": "C to 1 Rh", "the_last_copy's_wavenumbers_cm-1": "333 373 444 516 694 739 1186 1442 1461 3046 3121 3138", "structure_Å": "C 5.11 0.33 1.82; C -1.61 3.92 2.22; C 4.03 8.38 2.31; C 5.29 3.07 1.48; C 0.00 1.41 2.09; C 1.57 7.11 1.60; C 7.01 5.85 1.91; C 2.85 2.08 2.31; C -0.71 6.81 2.79; C 4.76 5.71 2.70; C -3.38 8.56 2.09; C 1.34 4.39 2.18; C 7.60 1.48 2.31"}}], "denser_layers": "The search stopped once further copies bound over 3.5 eV more weakly than a lone one on PET-MAD. Beyond 10 in the cell further copies are unbound against CH3(g) in every method, so those rows are forced packings. A real layer may saturate well before that.", "lower_structures": ["In rev-vdW-DF2, with 13 in the cell, a start in which a copy broke up ended 5.72 eV a cell lower, so that layer is at best metastable."], "whether_the_methods_agree_on_further_copies": {"margin_eV": 0.05, "on_each_member's_sign": {"agree": 9, "disagree": 1}, "on_each_pair's_order": {"agree": 39, "disagree": 1, "too_close_to_tell": 5}}, "run_times": ["a search for a fragment's layers with the learned potential PET-MAD (120 atoms): 3,478 s on 16 vCPUs (AMD EPYC).", "anneals by molecular dynamics, and relaxations with a learned potential, and not DFT, 10 runs (68 to 116 atoms): 90 to 198 s each on one shared H100.", "relaxations with a learned potential, and not DFT, 10 runs (68 to 116 atoms): 1 to 5 s each on one shared H100.", "rev-vdW-DF2 relaxation of a slab in our DFT code, 42 runs (64 to 116 atoms): 27 to 496 s each on 16 vCPUs (AMD EPYC).", "rev-vdW-DF2 single point on a slab in our DFT code, with a search for lower electronic states, 12 runs (64 to 116 atoms): 21 to 382 s each on 16 vCPUs (AMD EPYC).", "r²SCAN+rVV10 single point on a slab in our DFT code, with a search for lower electronic states, 11 runs (64 to 116 atoms): 103 to 160 s each on 16 vCPUs (AMD EPYC).", "optB88-vdW single point on a slab in our DFT code, with a search for lower electronic states, 11 runs (64 to 116 atoms): 39 to 60 s each on 16 vCPUs (AMD EPYC).", "RPBE single point on a slab in our DFT code, with a search for lower electronic states, 11 runs (64 to 116 atoms): 26 to 40 s each on 16 vCPUs (AMD EPYC).", "rev-vdW-DF2 force constants of an adsorbate by finite differences in our DFT code, 10 runs (68 to 116 atoms): 264 to 452 s each on 16 vCPUs (AMD EPYC)."]}